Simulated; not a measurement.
{"step": "CHCHCHCHCH* + O* → CHCHCHCHC* + OH*", "face": "Ru(0001)", "about": "Part of a network of reactions for the thermal atomic layer deposition of Ru on itself. The slab was cut from the crystal at rev-vdW-DF2's lattice (a = 2.711, c = 4.276 Å), and is 6.4 Å thick, with its lowest 50% of atoms held. In rev-vdW-DF2's tests of this slab with Cl, CO and an adatom, a finer k-mesh than the energies' moved an energy of adsorption by up to 0.01 eV (0.5%), a wider cell (where the site was the same) by 0.01 eV (0.6%), and more held layers by 0.07 eV (3.3%), where the percentages are of those energies' mean size.", "method": "Plane-wave PAW DFT in our DFT code. rev-vdW-DF2 made the structures and vibrations, from starts that learned potentials proposed, and r²SCAN+rVV10, optB88-vdW and RPBE are single points on those structures. optB88-vdW is close kin to rev-vdW-DF2, so their agreement shows little, and RPBE has no dispersion, so it binds large fragments too weakly. A star marks what is adsorbed. Each fragment is alone in its cell on a clean face, where a film that grows is crowded and rough. Energies are electronic, with no zero-point energy unless they say so. The slab is Ru64, with its lowest 32 atoms held, in a cell of 1.02 nm² by 22.5 Å, with a dipole correction. Its k-mesh is 2×2 shifted for structures and 3×3 shifted for energies, which are extrapolated from a Gaussian smearing of 0.2 eV. Each energy had a search for lower electronic states. rev-vdW-DF2's also tested for a magnet, and the other methods have spin only where it found one. Wavenumbers are with the slab held still, so by the reduced mass the stretch of a bond to one of its atoms is too low, by up to about half where that atom is much the lighter. Reactants and products are each at their lowest found, and apart, from runs that aren't among those timed here. Atoms count as bonded within 1.22 times the sum of their covalent radii plus 0.1 Å, and hollows of different stacking aren't told apart.", "search": "The learned potential PET-MAD began 18 scans and 40 guesses with the bonds half made, and refined the lowest, which it also tried at 24 other places. Another learned potential climbed from 32 copies of the lowest tops. DFT tried 3 of the lowest paths, and a lower one may exist. Moves between sites and conformers are taken to be faster than the step. One calculator jumped between all these structures, which is the likely cause of any warning on its trajectory's energy.", "known_errors": ["Against 15 barriers of small molecules on Ru, Rh, Ir and NiAl, derived from measurements (three are those of functionals that match molecular beams, one of them RPBE), the mean absolute error was 0.41 eV (46% of the mean size) in rev-vdW-DF2, 0.50 (55%) in r²SCAN+rVV10, 0.35 (39%) in optB88-vdW and 0.16 (18%) in RPBE. On average rev-vdW-DF2 put the 7 from the gas 0.56 eV (77%) too low, the 5 splittings on the surface 0.29 eV (31%) too low and the 3 recombinations 0.28 eV (22%) too high. In rev-vdW-DF2, 29 differences between them of over 0.2 eV (0.87 on average) were 58% off, and 86% had the right sign. So rev-vdW-DF2 missed our pass mark (0.2 eV and 25%, with differences under 50% off and 85% right in sign). RPBE met it. Trends between faces are barely tested. No measured case had a halogen, a precursor or a large ligand, or was on Mo or a silicide.", "A random 162 steps were searched again on PET-MAD alone, about three times as hard and from another seed. In rev-vdW-DF2 its top was over 0.1 eV lower (about 14% of a typical barrier) in 24, and that much higher in 11. Only 10 of the lower ones were converged saddles that lead to the products, and those were at most 0.5 eV lower.", "As a test of the program alone, VASP made r²SCAN+rVV10 single points on the same structures for 1099 steps of smaller fragments without spin. Its barriers differed from our DFT code's by a mean 0.004 eV (0.6% of their mean size), and by at most 0.03."], "outcome": "The top is a saddle that was converged on DFT's forces, with a negative curvature along its mode. DFT relaxations from its two sides gave the structures before and after it. Those could stop at 0.05 eV/Å, so either may be a shelf and no true minimum.", "top_above_the_reactants_eV": {"rev-vdW-DF2": 1.39, "r²SCAN+rVV10": 1.52, "optB88-vdW": 1.41, "RPBE": 1.37, "range": "0.15 eV, 11% of their mean size (0.13 eV without RPBE)"}, "reaction_energy_eV": {"rev-vdW-DF2": 0.25, "r²SCAN+rVV10": 0.29, "optB88-vdW": 0.23, "RPBE": 0.2, "range": "0.09 eV, 37% of their mean size (0.06 eV without RPBE)", "signs": "agree"}, "rates": {"about": "By transition-state theory, at kT/h over the highest in free energy of the top and the two sides, with no tunnelling, diffusion or count of equivalent paths. Where two fragments meet, a constant is per site, and is to be multiplied by both coverages. The adsorbate's atoms vibrate harmonically on a rigid slab, with imaginary modes and those under 50 cm⁻¹ raised to that, which understates the entropy of what is loosely bound.", "°C": [200, 300, 400], "forward": {"rev-vdW-DF2_zero_point_change_to_the_top_eV": -0.12, "rev-vdW-DF2_prefactor_over_the_top_at_300_°C_per_s": "1.4e+13", "log10_rate_constant_per_s": {"rev-vdW-DF2": [-0.4, 2.0, 3.7], "r²SCAN+rVV10": [-1.9, 0.8, 2.7], "optB88-vdW": [-0.7, 1.8, 3.5], "RPBE": [-0.3, 2.1, 3.8], "range": [1.6, 1.3, 1.1], "range_without_RPBE": [1.5, 1.2, 1.0]}}, "backward": {"rev-vdW-DF2_zero_point_change_to_the_top_eV": -0.14, "rev-vdW-DF2_prefactor_over_the_top_at_300_°C_per_s": "4.6e+12", "log10_rate_constant_per_s": {"rev-vdW-DF2": [2.0, 3.9, 5.2], "r²SCAN+rVV10": [1.0, 3.0, 4.5], "optB88-vdW": [1.6, 3.5, 4.9], "RPBE": [1.6, 3.6, 4.9], "range": [1.0, 0.9, 0.7], "range_without_RPBE": [1.0, 0.9, 0.7]}}}, "in_rev-vdW-DF2": {"apart": {"CHCHCHCHCH*": "C to 3 Ru (×2); H to 1 Ru (×2); C to 1 Ru (×2)", "O*": "O to 3 Ru", "CHCHCHCHC*": "C to 3 Ru (×2); C to 1 Ru (×2); H to 1 Ru", "OH*": "O to 3 Ru"}, "along_the_path": {"before": {"eV_against_the_top_on_the_structures_mesh": -0.95, "parting_C1–H2_Å": 1.12, "forming_H2–O11_Å": 2.3, "bonded": "C to 3 Ru (×2); C to 1 Ru (×3); H to 1 Ru; O to 3 Ru"}, "top": {"eV_against_the_top_on_the_structures_mesh": 0.0, "parting_C1–H2_Å": 1.47, "forming_H2–O11_Å": 1.29, "bonded": "C to 3 Ru (×2); H to 1 Ru (×2); C to 1 Ru (×2); O to 3 Ru"}, "after": {"eV_against_the_top_on_the_structures_mesh": -0.98, "parting_C1–H2_Å": 4.16, "forming_H2–O11_Å": 0.97, "bonded": "C to 3 Ru (×2); C to 1 Ru (×2); H to 1 Ru; O to 3 Ru"}}, "at_the_top": {"bonds_to_the_slab_Å": {"C1–Ru(s)": [2.01, 2.07, 2.19], "H2–Ru(s)": [1.93], "C3–Ru(s)": [2.21], "C7–Ru(s)": [2.21], "C9–Ru(s)": [2.04, 2.15, 2.17], "H10–Ru(s)": [1.92], "O11–Ru(s)": [2.03, 2.13, 2.22]}, "own_bonds_Å": {"C1–C3": 1.43, "C3–C5": 1.42, "C5–C7": 1.44, "C7–C9": 1.44, "C9–H10": 1.18}, "bader_charge_e": -1.5, "bader_charges_e": {"C1": -0.54, "C3": -0.08, "C5": -0.05, "C7": -0.09, "C9": -0.4, "O11": -0.92}, "work_function_eV": {"clean": 5.3, "with_it": 4.54}, "d_band_centre_of_the_bonded_atoms_when_clean_eV": -1.46, "largest_move_of_a_slab_atom_Å": 0.18, "wavenumbers_cm-1": "1570i 137 178 239 281 296 323 413 418 443 472 491 528 585 691 769 795 800 816 899 945 1076 1155 1171 1223 1326 1369 1396 1411 2227 3040 3049 3065", "structure_Å": "C1 0.00 0.00 1.41; H2 -0.76 -1.20 1.77; C3 0.03 1.17 2.23; H4 -0.86 1.49 2.79; C5 1.24 1.89 2.41; H6 1.19 2.84 2.95; C7 2.55 1.33 2.22; H8 3.36 1.75 2.82; C9 2.76 0.11 1.48; H10 3.70 -0.47 1.88; O11 -1.23 -2.36 1.44; Ru(s) -1.40 -0.65 0.03; Ru(s) 1.42 -0.70 0.17; Ru(s) 0.00 1.74 0.10; Ru(s) 2.76 1.74 0.05; Ru(s) 4.13 -0.68 0.03; Ru(s) 0.09 -3.06 0.06; Ru(s) -2.71 -3.02 0.06"}}, "run_times": ["a search for a fragment's poses with the learned potential PET-MAD (74 atoms): 186 s on 16 vCPUs (AMD EPYC).", "a search for a step's saddles with the learned potential PET-MAD (75 atoms): 922 s on 16 vCPUs (AMD EPYC).", "rev-vdW-DF2 search for a saddle and its ends in our DFT code, with the learned potential PET-MAD choosing the steps, 2 runs (75 atoms): 309 to 451 s each on 16 vCPUs (AMD EPYC).", "rev-vdW-DF2 relaxation of a slab in our DFT code (64 atoms): 29 s on 16 vCPUs (AMD EPYC).", "rev-vdW-DF2 single point on a slab in our DFT code, with a search for lower electronic states, 3 runs (64 to 75 atoms): 16 to 310 s each on 16 vCPUs (AMD EPYC).", "r²SCAN+rVV10 single point on a slab in our DFT code, with a search for lower electronic states, 2 runs (64 to 75 atoms): 126 to 130 s each on 16 vCPUs (AMD EPYC).", "optB88-vdW single point on a slab in our DFT code, with a search for lower electronic states, 2 runs (64 to 75 atoms): 32 to 42 s each on 16 vCPUs (AMD EPYC).", "RPBE single point on a slab in our DFT code, with a search for lower electronic states, 2 runs (64 to 75 atoms): 24 to 30 s each on 16 vCPUs (AMD EPYC).", "searches for saddles and their ends with a learned potential, and not DFT (75 atoms): 11 s on one shared H100.", "rev-vdW-DF2 force constants of an adsorbate by finite differences in our DFT code, 2 runs (75 atoms): 357 to 404 s each on 16 vCPUs (AMD EPYC)."]}